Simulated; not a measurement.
{"formula": "La6CoAs2", "space_group": "Pmc2_1", "property": "a calculation that gave no result", "of": {"calculation": "a calculation under pressure"}, "method": {"name": "a calculation under pressure, for the crystal as relaxed in r²SCAN+rVV10", "program": "The DFT code for the ground state"}, "notes": ["The remaining notes are on the crystal's structure and ground state.", "r²SCAN puts the magnetic metals Cr, Fe and Co too low in energy beside many of their compounds, so one that has been made can seem unstable, most of all where that element is among its competing phases.", "r²SCAN+rVV10 can give a metal moments that are too large, or that the real one lacks, and can choose the wrong order."], "caution": "The crystal's structure or ground state is in some doubt; see the notes after the results.", "structure": {"cell": {"a": 4.274, "b": 14.391, "c": 8.08}, "sites": [["La", "2a", 0, 0.0302, 0], ["La", "2a", 0, 0.2494, 0.3403], ["La", "2a", 0, 0.4674, 0.9827], ["La", "2b", 0.5, 0.1333, 0.6665], ["La", "2b", 0.5, 0.2502, 0.0028], ["La", "2b", 0.5, 0.3741, 0.6493], ["Co", "2a", 0, 0.2555, 0.7144], ["As", "2b", 0.5, 0.0837, 0.2808], ["As", "2b", 0.5, 0.4138, 0.265]], "relaxed_in": "r²SCAN+rVV10", "starting_structure": "a calculated one from the Alexandria database"}, "ground_state": {"method": "r²SCAN+rVV10", "program": "dft", "energy_above_hull_meV_per_atom": 70, "magnetic_order": "antiferromagnetic"}, "notes_on_the_results": {"notes": ["A strained cell's calculation didn't finish.", "The remaining notes are on the crystal's structure and ground state.", "The crystal's relaxation began in space group P-62m with 9 atoms in the primitive cell, and didn't keep that symmetry.", "Against the structure on which the magnetic orders were first compared, the lowest one's relaxation strains the crystal by up to 1.5% and shifts atoms by up to 0.44 Å."]}, "run_times": {"this_calculation": ["r²SCAN+rVV10 relaxation in a fixed cell, with its SCF unconverged, 4 runs (36 atoms, 90 k-points, spin-polarised): 61 min to 1.9 h each on 16 vCPUs (Intel Xeon), summing to 5.8 h.", "r²SCAN+rVV10 relaxation in a fixed cell, 2 runs (36 atoms, 90 k-points, spin-polarised): 2.7 h (3 steps) and 4.0 h (7 steps) on 32 vCPUs (Intel Xeon).", "r²SCAN+rVV10 relaxation in a fixed cell, out of memory (36 atoms, 90 k-points, spin-polarised): 6 s on 32 vCPUs (Intel Xeon).", "Together these used 306 vCPU-hours."]}}